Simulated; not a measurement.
{"formula": "RbGaCr2O8", "space_group": "C2/m", "property": "point defect", "of": {"defect": "interstitial O"}, "method": {"name": "r²SCAN supercell at one k-point, searched from several starting structures in PBEsol, corrected for its size, and set against HSE06's band edges", "program": "VASP 6.6.1, with our DFT code for the band edges and the permittivity, and pydefect 0.10.1 for the correction"}, "notes": ["Charges from +4 to −2 were calculated, in a supercell of 48 atoms whose images lie 9.7 Å apart. There, at one mean-value k-point, away from Γ, VASP relaxed 26 defect structures with PBEsol, and then, with r²SCAN, the best at each charge that the defect held. A relaxation stops, often at its first step in the second functional, once it is predicted to gain under 4 meV more in the first or 8 meV in the second, and that gain is counted. One that runs out of steps may have up to 50 meV left. The size correction (after Kumagai and Oba) uses a static permittivity of 5.4 to 9.1 by axis.", "The remaining notes are on the crystal's structure and ground state.", "In a chromate or an alkali metal's vanadate, the gap in r²SCAN can be too wide, as four were by 15 to 23% in our tests."], "caution": "Some of these results are doubtful; see the notes after them.", "values": {"host_band_gap_eV": 3.76, "stable_charges": [1, 0, -1], "further_charges_may_be_stable": true, "transition_levels": [{"charges": "+1/0", "above_valence_band_eV": 1.71, "below_conduction_band_eV": 2.05}, {"charges": "0/-1", "above_valence_band_eV": 3.38, "below_conduction_band_eV": 0.39}], "formation_energy_with_fermi_level_at_valence_band_top_eV": {"+3": 1.38, "+2": 0.88, "+1": 0.75, "0": 2.46, "-1": 5.83}, "formation_energy_with_fermi_level_in_mid_gap_eV": 2.46, "growth_for_these_energies": {"chemical_potentials_from_elements_at_0_K_eV": {"O": -0.57}, "in_equilibrium_with": ["solid Ga₂O₃ from the Materials Project", "solid Rb₂Cr₂O₇ from the Materials Project", "solid RbCr₃O₈ from the Materials Project"]}, "unpaired_electrons": {"+1": 1, "0": 0, "-1": 1}, "capture_of_a_carrier": {"charge_before": 1, "captures": "electron", "zero_phonon_line_eV": 2.05, "relaxation_energy_eV": 1.08, "mean_phonon_energy_meV": null, "huang_rhys_factor": null, "classical_barrier_to_nonradiative_capture_eV": null, "emission_peak_if_radiative_eV": 0.97, "emission_width_at_300_K_eV": 0.72}}, "structure": {"cell": {"a": 8.59, "b": 5.442, "c": 8.035, "beta": 95.94}, "sites": [["Rb", "2a", 0, 0, 0], ["Ga", "2c", 0, 0, 0.5], ["Cr", "4i", 0.3771, 0, 0.695], ["O", "4i", 0.2278, 0, 0.5518], ["O", "4i", 0.3231, 0, 0.8794], ["O", "8j", 0.0159, 0.2491, 0.327]], "relaxed_in": "r²SCAN", "starting_structure": "a calculated one from the Materials Cloud three-dimensional crystals database, as copied in the data set Massive Atomic Diversity"}, "ground_state": {"method": "r²SCAN", "program": "our DFT code", "energy_above_hull_meV_per_atom": 0, "magnetic_order": "none"}, "notes_on_the_results": {"notes": ["Aligned by the mean electrostatic potential, HSE06's valence-band top lies 0.67 eV below r²SCAN's, and its conduction-band bottom 0.44 eV above r²SCAN's, whose gap is 2.65 eV with the supercell's settings. Unless it is said below, a deep level stays put while those edges move, so its depth changes by that edge's shift.", "At a charge of −2, it has 1 Cr at 1.64 Å. At a charge of −1, with one unpaired electron and 82% of the atoms' spin on two O, it has 1 Cr at 1.62 Å, and one O atom has moved 1.0 Å away from it. At a charge of 0, it has 1 O at 1.42 Å and 1 Cr at 1.71 Å, and one O atom has moved 1.2 Å away from it. At a charge of +1, with one unpaired electron and 84% of the atoms' spin on two O, it has 1 O at 1.30 Å.", "At a charge of +2 it or the atoms near it can rearrange, but the best such structure that was found misses being stable by 0.13 eV where it comes nearest: it has 2 O at 1.42 to 1.49 Å, and 2 O atoms have moved 0.7 Å off their sites.", "By these energies the crystal can't form from O₂ at 1000 K and 1 bar (−1.10 eV for O), so the growth that needs the least of that gas is taken, whether or not it is the best. From its element at 0 K, whatever else that would form, it costs 0.57 eV less.", "At a charge of +1 the defect can capture an electron from the conduction-band bottom, which frees 2.05 eV. The atoms then rearrange, by 23.5 amu^½ Å in mass-weighted distance, and give 1.08 eV to phonons, so the emission peaks at 0.97 eV. Of that relaxation, 0.34 eV is the correction for the cell's size, mostly for the ions' polarisation beyond it. The motion and its forces are only those within the cell. An atom moves by 1.5 Å or more, so that distance is too long if a like site lies nearer. By the forces that set off that motion, the phonons' mean energy is 79 meV, and so the Huang–Rhys factor is 14. That makes the band 0.69 eV wide at half its height in the cold, and 0.72 eV at 300 K. The two states' parabolas cross 0.22 eV up, which is the classical barrier to capture without light. Any error in HSE06's gap passes into these energies. One pair of parabolas doesn't describe so long a move, so the phonons' energy, the Huang–Rhys factor and the barrier can't be trusted. The electron is taken from its band's edge, though by this method it first traps itself in this crystal, by 0.55 eV, which would lower the zero-phonon line by as much. In our tests in GaN, this method's emission peaks were 0.15 to 0.9 eV too low.", "At a charge of −2, but for the move of the conduction-band bottom to HSE06's, electrons are bound hardly more deeply than in the perfect crystal, if at all, and may lie on the host. So that charge isn't counted. Whether a charge more negative than −1 is stable isn't known, since that turns on an energy that this method can't give.", "These numbers aren't settled, and are only for information. With the Fermi level at the valence-band top, the formation energy came out at 9.26 eV at a charge of −2. Counted from the valence-band top, the runs put the level (−1/−2) at 3.42 eV.", "With the Fermi level at the valence-band top, the formation energy is 4.28 eV at a charge of +4. By these runs that charge is never stable, and in a larger cell the defect may not keep it.", "The size correction reaches 2.3 eV, so the energy at a charge of +3 is less sure. The level (0/−1) lies inside r²SCAN's own conduction band, and would leave the gap if it moved with that edge to HSE06's. By this method, the last electron at a charge of −1 is bound hardly more deeply, if at all, than one that traps itself in the perfect crystal, which gains 0.55 eV with its self-interaction avoided. So it may belong or pass to the host, and that charge may not be stable. Each charge's spin was chosen at a k-point that splits degenerate levels, and in PBEsol unless another came close there, so a higher one may be the true one. Only its likeliest places were calculated, so a lower one may have been missed. Only the nearest neighbours are listed, so longer bonds may be left out. In such a compound of Cr, HSE06's gap may be too wide as well as too narrow, and the levels' depths err with it. The edges' error also passes into the formation energies of charged states, and of those with a shallow or localised carrier."], "on_the_method": {"known_error": "This sort of defect wasn't checked systematically, but donors' levels deeper than 0.1 eV were 0.4 eV from measured ones on average, and anion vacancies' 0.6 eV; formation energies were 0.5 eV off for Schottky and Frenkel pairs, nearly all in halides, and a like calculation of neutral oxygen vacancies was 0.8 eV off."}}, "run_times": {"this_property": ["Our DFT code, r²SCAN single point (12 atoms, 48 k-points): 9 s on 4 vCPUs (Intel Xeon).", "Our DFT code, HSE06 single point with band energies (12 atoms, 63 k-points, bands at 5 k-points): 86 s on 16 vCPUs (AMD EPYC).", "Our DFT code, r²SCAN single point with band energies (12 atoms, 108 k-points, bands at 4 k-points): 12 s on 4 vCPUs (Intel Xeon).", "Our DFT code, r²SCAN DFPT Γ-point phonons, permittivity and Born charges with their ground state (12 atoms, 96 k-points, further k-points of its own for the field's response): 29 s on 16 vCPUs (AMD EPYC).", "pydefect, finite-size charge corrections, 37 runs: 1 to 4 s each on 4 vCPUs (AMD EPYC), summing to 89 s.", "Its runs, timed or not, include those on the perfect crystal, and any on an element, but not those behind its hull of competing phases."]}}